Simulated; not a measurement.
{"formula": "Au2AlBi", "space_group": "R-3m", "property": "Bader charges", "method": {"name": "r²SCAN, with Bader's analysis of the density", "program": "our DFT code", "known_error": "In our tests on over 100 crystals, our DFT code's and VASP's mean charges of an element differed by 0.01 e in the median, and by about 0.3 e at most, in perchlorates, where our DFT code's match a calculation with all the electrons."}, "notes": ["A Bader charge is not an oxidation state: in a salt it's usually smaller, and in an alloy it also counts how the atoms share the space.", "Our own script averages the atoms' charges, and gives any maximum of the density on a bond between two like atoms of a non-metal or metalloid to those atoms.", "Electrons between the atoms, as in an electride, count as an atom's unless the density has a maximum there.", "The values leave out spin–orbit coupling."], "structure": {"cell": {"a": 4.247, "c": 16.448}, "sites": [["Au", "6c", 0, 0, 0.2798], ["Al", "3a", 0, 0, 0], ["Bi", "3b", 0, 0, 0.5]], "relaxed_in": "r²SCAN", "starting_structure": "a calculated one from the Alexandria database"}, "values": {"mean_charges_e": {"Au": -1.23, "Al": 1.86, "Bi": 0.59}, "mean_basin_volumes_Å3": {"Au": 26.0, "Al": 7.7, "Bi": 25.9}}, "ground_state": {"method": "r²SCAN", "program": "our DFT code", "energy_above_hull_meV_per_atom": 107, "magnetic_order": "none"}, "run_times": {"this_property": ["Our DFT code, r²SCAN single point with Bader charges (4 atoms, 2,560 k-points): 18 s on 4 vCPUs (AMD EPYC)."]}}